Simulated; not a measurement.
{"formula": "Rb2PbSeS", "space_group": "P2_1/m", "property": "band gap", "method": {"name": "HSE06, without phonons or spin–orbit coupling, but for the values that name the coupling", "program": "dft", "known_error": "In our tests on 56 compounds of Tl, Pb or Bi, HSE06 without spin–orbit coupling missed the measured gap by 0.5 eV on average, and was usually too wide."}, "notes": ["HSE06's band edges were sought on its k-mesh, at points where the ground state's bands lie at or near their edges, and where its own levels pointed to a narrower gap. So a place that symmetry doesn't fix is usually taken from those bands, and is only rough.", "The change that spin–orbit coupling makes to the gap is from HSE06 made self-consistent with it.", "In our tests on 16 gaps under 4 eV, HSE06 with the coupling was 0.2 eV narrower than measured on average, and it can be 1 eV narrower in an ionic crystal.", "Coordinates of k are in the reciprocal axes of the conventional cell."], "values": {"band_gap_eV": 1.75, "gap_type": "indirect", "valence_top_at": "near k = (0.48, 0.13, 0.04)", "conduction_bottom_at": "near k = (0.16, 0, −0.32)", "least_direct_gap_eV": 2.01, "least_direct_gap_at": "Γ", "band_gap_with_spin_orbit_eV": 1.59, "least_direct_gap_with_spin_orbit_eV": 1.85}, "structure": {"cell": {"a": 9.246, "b": 4.392, "c": 9.69, "beta": 101.82}, "sites": [["Rb", "2e", 0.1392, 0.25, 0.3888], ["Rb", "2e", 0.293, 0.25, 0.9107], ["Pb", "2e", 0.5155, 0.25, 0.3651], ["Se", "2e", 0.6287, 0.25, 0.8063], ["S", "2e", 0.7857, 0.25, 0.343]], "relaxed_in": "r²SCAN+rVV10", "starting_structure": "a calculated one from the Alexandria database"}, "ground_state": {"method": "r²SCAN+rVV10", "program": "dft", "energy_above_hull_meV_per_atom": 16, "band_gap_eV": 1.45, "band_gap_with_spin_orbit_eV": 1.31, "magnetic_order": "none"}, "run_times": {"this_property": ["HSE06 single point with band energies (10 atoms, 48 k-points, bands at 4 k-points): 22 s on 32 vCPUs (AMD EPYC).", "HSE06 single point with band energies (10 atoms, 12 k-points, bands at 3 k-points): 12 s on 16 vCPUs (AMD EPYC).", "HSE06+SOC single point with band energies (10 atoms, 12 k-points, bands at 3 k-points): 83 s on 16 vCPUs (AMD EPYC).", "Together these used 37 vCPU-minutes."]}}